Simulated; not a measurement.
{"formula": "LaPtCu4", "space_group": "P-6m2", "property": "optical response and colour of a metal", "method": {"name": "r²SCAN", "program": "dft", "known_error": "In our tests on 21 metals, its reflectance near 633 nm missed the measured one by 4 percentage points in the median, but by 19 to 28 in copper, TiN and AuAl₂, and in an earlier test by 38 in VN."}, "notes": ["The spectrum is that of independent particles, without local fields or spin–orbit coupling. The free electrons' damping isn't calculated, but taken as 0.1 eV. The transitions between bands are smeared by 0.1 eV, and their lifetimes, which would smooth peaks and dips, are left out.", "A reflectance is a flat surface's at normal incidence, and the colour is that of its mirror reflection in daylight. They and ε are means over polarisations. The film is free-standing and has that mean ε, and the sunlight is AM1.5G. The sphere is far smaller than the wavelength, and a value for a range is a mean over photon energy.", "r²SCAN puts the filled d bands of Cu too high, so any transitions from them begin too low, in a true metal by some tenths of an eV. r²SCAN misplaces the f levels of La, so the transitions from or to them are unreliable.", "The lowest plasmon is taken as the first energy at which ε₁ rises through zero with an ε₂ under 2, or under 5 if that zero is sharp. The strongest peak of energy loss can lie far higher. Over 8 eV ε₁ often grazes zero, so the plasmon can be many eV wide, and another zero could have counted. Its energy hasn't been tested against measurement."], "structure": {"cell": {"a": 5.184, "c": 4.178}, "sites": [["La", "1a", 0, 0, 0], ["Pt", "1c", "1/3", "2/3", 0], ["Cu", "1e", "2/3", "1/3", 0], ["Cu", "3k", 0.5039, 0.4961, 0.5]], "relaxed_in": "r²SCAN", "starting_structure": "a guess, made by putting other elements into a structure that a learned potential had relaxed, and scaling its cell"}, "values": {"unscreened_plasma_energy_of_free_electrons_eV": 4.26, "least_unscreened_plasma_energy_over_polarisations_eV": 3.41, "polarisation_of_plasmon_and_onset": "along c", "lowest_plasmon_eV": 11.2, "interband_onset_eV": null, "reflectance_percent": {"450 nm": 51, "550 nm": 51, "633 nm": 57, "650 nm": 58}, "permittivity_at_633_nm": {"ε1": -5.2, "ε2": 13}, "interband_ε2": {"0.5 eV": 128, "0.75 eV": 92, "1 eV": 41, "1.25 eV": 21, "1.5 eV": 16, "2 eV": 13, "3 eV": 11, "5 eV": 7.4}, "plasmonic_quality_−ε1/ε2_at_633_nm": 0.39, "colour_CIELAB": {"L*": 78, "a*": 3, "b*": 2, "C*": 4}, "sunlight_absorbed_by_an_opaque_piece_percent": 35, "daylight_through_a_10_nm_film_percent": 33, "width_of_hyperbolic_range_eV": 0.0, "absorption_of_a_small_sphere_in_water_um2_per_um3": {"400 to 700 nm": 21, "700 to 1350 nm": 5.1}, "mean_interband_ε2_from_800_to_2500_nm": 55}, "ground_state": {"method": "r²SCAN", "program": "dft", "energy_above_hull_meV_per_atom": 46, "magnetic_order": "none"}, "notes_on_the_results": {"notes": ["The free electrons' plasma energy is 4.26 eV (3.4 across c and 5.6 along c). The plasmon is given for light polarised along c, where the crystal conducts best. That polarisation's ε₁ first rises through zero at 4.39 eV, but with an ε₂ of 5.6 that is too damped to count as a plasmon. The lowest zero that is sharp, or has little loss, is the plasmon at 11.20 eV.", "Up to 8 eV, the mean ε₂ of the transitions between bands has a local peak of 130 at 0.6 eV. For light polarised along c, the ε₂ of the transitions between bands is already over 1 at 0.3 eV, the lowest energy that is looked at, so no onset is given. A clear window, in which it stays under 1 just above the plasmon, is looked for only where the plasmon lies under 5 eV.", "At 633 nm, by axis, ε is −2.1 + 14i across c and −12 + 12i along c. Depending on the polarisation, it reflects 51% across c and 69% along c, a contrast of 18 points.", "The absorption of a small sphere of it in water has no strong, clear peak between 0.5 and 5 eV, but rises to 69 μm² per μm³ by 5 eV. The sphere's plasmon needs ε₁ near −3.5 and a small ε₂.", "From 7.31 eV to 8 eV, the highest that is looked at, ε₁ is negative for one polarisation and positive for another, and that is the widest of several such stretches. But to count as hyperbolic it has to be larger in size than ε₂ in both, and no such range is 0.05 eV wide. Within that stretch it comes nearest at 7.99 eV, where ε is −1.4 + 2.8i across c and 0.41 + 2.2i along c."]}, "run_times": {"this_property": ["r²SCAN single point with independent-particle optics (6 atoms, 891 k-points, 101 bands, k·p interpolation between the k-points): 81 s on 4 vCPUs (AMD EPYC)."]}}